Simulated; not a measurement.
{"formula": "CoP3", "space_group": "Im-3", "property": "the elastic constants, and the bulk, shear and Young's moduli", "method": {"name": "small strains, starting from the crystal as relaxed in r²SCAN", "program": "VASP 6.6.1", "run_in": "r²SCAN", "as_run": ["VASP strained the relaxed crystal, in r²SCAN."], "in_general": "The cell is strained slightly along each independent direction, its atoms are relaxed, and the elastic constants are read from the stresses, in the ground state's own method and magnetic order. The moduli are Hill's means for a dense polycrystal at 0 K. They say how a perfect crystal gives at first, and nothing of when it yields or breaks. Our DFT code, VASP or ABINIT gives the forces and stresses, and our own scripts fit the constants to them. Outside our DFT code they also relax the atoms, and they correct VASP's stress for its cutoff."}, "notes": ["VASP strained the relaxed crystal, in r²SCAN."], "values": {"bulk_modulus_in_GPa": 156, "shear_modulus_in_GPa": 131, "Young's_modulus_in_GPa": 307}, "structure": {"cell": {"a": 7.687}, "sites": [["Co", "8c", 0.25, 0.25, 0.25], ["P", "24g", 0, 0.1455, 0.348]], "relaxed_in": "r²SCAN", "starting_structure": "a measured one from the Crystallography Open Database"}, "notes_on_the_results": {"notes": ["Elastic constants in GPa (atoms relaxed under strains of about 2%): C₁₁ = 342, C₁₂ = 62.5, C₄₄ = 126.", "A polycrystal, by Hill's mean: bulk modulus 156 GPa, shear modulus 131 GPa, Young's modulus 307 GPa, Poisson's ratio 0.17."]}, "run_times": {"this_calculation": ["The learned potential PET-OMat, finite-difference Hessian to precondition DFT's relaxation, 2 runs (16 atoms): 9 to 11 s each on 4 vCPUs (Intel Xeon).", "VASP, r²SCAN relaxation in a fixed cell for the elastic constants, 2 runs (16 atoms, 9×9×9 k-mesh): 19 min (3 steps) and 36 min (4 steps) on 32 vCPUs (AMD EPYC).", "Together these used 29 vCPU-hours."]}}